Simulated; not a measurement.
{"material": "amorphous Ta₀.₉Ti₀.₁O₂.₄₅ on GaN", "family": "amorphous insulators on GaN and silicon carbide", "design": {"channel": "GaN", "host": "Ta", "guest": "Ti", "share": 0.1, "nitrogen": 0}, "what": "one cell of amorphous Ta₀.₉Ti₀.₁O₂.₄₅", "formula": "Ta26Ti3O71", "method": "Quenched from the melt with the learned potential PET-MAD, which also gave the vibrations, and relaxed with its cell in r²SCAN (our DFT code). The gap with vibrations is from one snapshot, so its difference from the gap at rest is noisy. A gap is at Γ. It passes over one filled level for every 20 anions, and up to as many empty ones that are spread over fewer than ten atoms. The optical permittivity is from r²SCAN in VASP.", "check_against_measurements": {"summary": "Barriers for holes were compared with 18 photoemission values from three groups, mostly of simple oxides on GaN. A change of insulator within one group's values was 0.63 eV off, against 1.03 eV for predicting no change, but among the metal oxides alone it was hardly better than predicting no change. Barriers for electrons failed the same check (1.6 eV off, no better than no change), and oxynitrides, the interface's own dipole and the other properties are unchecked.", "properties": {"barrier for holes": {"bar": "missed, with an error in a change of 0.63 eV, where 0.5 was allowed and predicting no change gives 1.03", "least_change_taken_as_resolved": "0.65 eV"}}, "failed": {"barrier for electrons": "an error in a change of 1.63 eV, against a bar of 0.50 and 1.60 for predicting no change"}}, "known_limit": "Against 12 measured cases on GaN and SiC, ten of this method's conduction edges were within about 0.8 eV, as often high as low. MgO's was about 3 eV too low, and that of an oxide of Al and Ti 1.5 eV too high. So a change in the barrier for electrons between insulators was no better than predicting none.", "caveats": ["By our own rule, a cell is partly crystallised if its cations' strongest Bragg peak is over half a perfect crystal's. Glassy ones have 0.15 to 0.4 of it, and some lie between.", "The hybrid's gaps of these glasses can miss those of real films by about 2 eV either way. Silica's is 9.9 eV against a measured 8.9 (Afanas'ev and Stesmans, 2000), and MgO's barriers on GaN are 2.3 eV for holes and 0.1 for electrons, against a measured 1.2 and 2.8 (Supardan and colleagues, 2019)."], "quench_ps": 13.8, "partly_crystallised": false, "density_g_cm3": 6.297, "optical_permittivity_zz": 3.826, "gap_ev": {"r2scan": 3.951, "hse06": 5.001, "dielectric_dependent_pbe0": 5.875, "dielectric_dependent_pbe0_with_vibrations": 5.586}, "cations": {"Ta": {"anions_around": 5.385, "median_bond_angstrom": 1.943}, "Ti": {"anions_around": 5.0, "median_bond_angstrom": 1.914}}, "largest_force_left_ev_angstrom": 0.021, "structure_from_learned_potential": {"lattice_angstrom": [[11.598, 0.0, 0.0], [0.0, 11.598, 0.0], [0.0, 0.0, 11.598]], "sites_fractional": [["Ta", 0.3589, 0.4547, 0.464], ["Ta", 0.5245, 0.0508, 0.3431], ["Ta", 0.1264, 0.0231, 0.9629], ["Ti", 0.1323, 0.3217, 0.069], ["Ti", 0.6685, 0.8929, 0.8949], ["O", 0.8923, 0.2252, 0.4402], ["O", 0.6752, 0.1193, 0.3215], ["Ta", 0.4853, 0.3444, 0.7405], ["O", 0.1738, 0.1764, 0.6183], ["O", 0.4569, 0.5959, 0.1958], ["O", 0.1614, 0.4763, 0.0429], ["O", 0.0747, 0.6034, 0.5537], ["O", 0.4911, 0.9829, 0.2032], ["Ta", 0.8575, 0.4084, 0.6675], ["O", 0.6444, 0.4535, 0.0794], ["O", 0.6452, 0.6459, 0.9846], ["O", 0.0023, 0.3492, 0.6291], ["O", 0.8668, 0.5171, 0.0214], ["O", 0.5216, 0.8771, 0.9615], ["O", 0.255, 0.8926, 0.4639], ["O", 0.1027, 0.1474, 0.0528], ["O", 0.2539, 0.9356, 0.0109], ["Ta", 0.3973, 0.8491, 0.5396], ["O", 0.815, 0.2758, 0.2575], ["Ta", 0.7245, 0.2642, 0.4272], ["O", 0.2815, 0.5546, 0.3536], ["Ta", 0.6977, 0.8137, 0.6201], ["Ta", 0.2738, 0.4759, 0.9199], ["O", 0.1714, 0.0368, 0.3144], ["O", 0.7539, 0.3808, 0.5454], ["O", 0.6237, 0.3452, 0.3374], ["O", 0.1903, 0.5758, 0.8159], ["O", 0.688, 0.7883, 0.779], ["O", 0.1467, 0.2987, 0.2322], ["O", 0.8446, 0.7301, 0.1432], ["Ti", 0.556, 0.5049, 0.9487], ["Ta", 0.895, 0.8857, 0.1268], ["O", 0.6272, 0.2499, 0.7414], ["O", 0.404, 0.5545, 0.9666], ["O", 0.0125, 0.9985, 0.8342], ["Ta", 0.9439, 0.705, 0.5789], ["O", 0.4553, 0.3641, 0.174], ["O", 0.069, 0.7535, 0.7042], ["O", 0.7059, 0.9717, 0.6002], ["O", 0.8252, 0.3838, 0.8241], ["Ta", 0.03, 0.923, 0.6956], ["Ta", 0.7397, 0.1709, 0.1559], ["Ta", 0.984, 0.3093, 0.3019], ["O", 0.3963, 0.9825, 0.6349], ["O", 0.6425, 0.1711, 0.53], ["Ta", 0.2861, 0.0912, 0.7011], ["O", 0.4056, 0.1941, 0.7309], ["O", 0.3104, 0.7426, 0.636], ["Ta", 0.4335, 0.2442, 0.057], ["O", 0.0923, 0.2226, 0.4163], ["O", 0.3931, 0.1252, 0.3927], ["O", 0.7789, 0.8844, 0.9965], ["O", 0.4231, 0.0901, 0.0024], ["O", 0.814, 0.029, 0.1587], ["Ta", 0.1935, 0.6345, 0.6631], ["Ta", 0.7501, 0.6016, 0.0975], ["O", 0.8816, 0.5644, 0.663], ["O", 0.5245, 0.9343, 0.4434], ["O", 0.9939, 0.0347, 0.5791], ["O", 0.9714, 0.4444, 0.3612], ["O", 0.4968, 0.5058, 0.3964], ["Ta", 0.1214, 0.8822, 0.3617], ["O", 0.5439, 0.7764, 0.5936], ["Ta", 0.8959, 0.3622, 0.9751], ["O", 0.2996, 0.318, 0.4118], ["O", 0.8531, 0.1905, 0.6657], ["O", 0.8819, 0.8333, 0.6719], ["O", 0.1856, 0.948, 0.687], ["O", 0.3702, 0.7982, 0.1475], ["O", 0.8046, 0.2324, 0.0181], ["O", 0.0403, 0.3282, 0.9222], ["O", 0.3255, 0.179, 0.1825], ["O", 0.9732, 0.3457, 0.13], ["O", 0.4646, 0.3854, 0.5891], ["Ta", 0.0162, 0.1956, 0.5612], ["Ta", 0.3431, 0.6872, 0.273], ["Ta", 0.4117, 0.9317, 0.0629], ["O", 0.9803, 0.8973, 0.2665], ["O", 0.2245, 0.0962, 0.8498], ["O", 0.2836, 0.3116, 0.9961], ["O", 0.187, 0.7645, 0.2795], ["O", 0.5877, 0.1859, 0.1179], ["O", 0.6898, 0.0312, 0.8196], ["O", 0.0241, 0.8169, 0.4816], ["Ta", 0.2487, 0.1835, 0.3199], ["Ta", 0.7077, 0.1238, 0.6833], ["O", 0.3353, 0.3995, 0.7914], ["Ta", 0.556, 0.4732, 0.2442], ["O", 0.6949, 0.573, 0.2474], ["O", 0.5741, 0.4819, 0.7976], ["O", 0.4141, 0.7502, 0.3959], ["O", 0.2778, 0.5154, 0.5925], ["O", 0.0211, 0.9075, 0.0345], ["O", 0.5017, 0.3348, 0.9379], ["O", 0.7883, 0.7175, 0.518]]}, "structure_after_r2scan": {"lattice_angstrom": [[11.553, -0.232, -0.064], [-0.232, 11.755, 0.035], [-0.064, 0.035, 11.626]], "sites_fractional": [["Ta", 0.3523, 0.4559, 0.462], ["Ta", 0.5265, 0.0639, 0.3732], ["Ta", 0.137, 0.0185, 0.9677], ["Ti", 0.1392, 0.3195, 0.0716], ["Ti", 0.665, 0.9063, 0.8962], ["O", 0.8915, 0.2288, 0.4377], ["O", 0.6761, 0.128, 0.3134], ["Ta", 0.481, 0.3459, 0.7368], ["O", 0.1671, 0.1716, 0.6254], ["O", 0.4507, 0.5974, 0.1983], ["O", 0.1782, 0.4729, 0.0508], ["O", 0.0694, 0.6067, 0.5497], ["O", 0.4906, 0.0086, 0.2232], ["Ta", 0.8559, 0.3995, 0.6667], ["O", 0.6384, 0.4597, 0.0751], ["O", 0.652, 0.6441, 0.9723], ["O", 0.0008, 0.346, 0.6284], ["O", 0.8692, 0.5125, 0.0264], ["O", 0.531, 0.8938, 0.9857], ["O", 0.2592, 0.8856, 0.46], ["O", 0.1109, 0.1498, 0.0398], ["O", 0.2576, 0.9423, 0.0403], ["Ta", 0.3953, 0.8444, 0.5433], ["O", 0.8182, 0.28, 0.2532], ["Ta", 0.7254, 0.2655, 0.4159], ["O", 0.2747, 0.547, 0.3477], ["Ta", 0.6968, 0.8156, 0.6235], ["Ta", 0.2732, 0.4723, 0.9153], ["O", 0.1707, 0.0305, 0.3179], ["O", 0.7505, 0.3703, 0.5445], ["O", 0.634, 0.3584, 0.3335], ["O", 0.186, 0.5686, 0.8139], ["O", 0.6766, 0.8011, 0.7831], ["O", 0.1489, 0.2875, 0.233], ["O", 0.8392, 0.7369, 0.1306], ["Ti", 0.5585, 0.5072, 0.939], ["Ta", 0.8932, 0.8909, 0.1249], ["O", 0.6203, 0.2519, 0.7247], ["O", 0.4066, 0.5544, 0.9556], ["O", 0.0271, 0.9884, 0.8332], ["Ta", 0.9392, 0.7011, 0.582], ["O", 0.4582, 0.3641, 0.1741], ["O", 0.0652, 0.7495, 0.7043], ["O", 0.7059, 0.9715, 0.5974], ["O", 0.8304, 0.3803, 0.825], ["Ta", 0.0264, 0.9195, 0.6923], ["Ta", 0.7432, 0.1699, 0.1529], ["Ta", 0.9896, 0.3074, 0.3026], ["O", 0.4003, 0.9774, 0.6391], ["O", 0.6259, 0.1614, 0.5105], ["Ta", 0.2876, 0.0823, 0.6955], ["O", 0.4011, 0.1955, 0.7204], ["O", 0.3064, 0.7438, 0.6446], ["Ta", 0.4368, 0.2478, 0.055], ["O", 0.0909, 0.2135, 0.4175], ["O", 0.3851, 0.1222, 0.4103], ["O", 0.7859, 0.9007, 0.9859], ["O", 0.4228, 0.0953, 0.0082], ["O", 0.814, 0.0285, 0.1624], ["Ta", 0.1884, 0.632, 0.6627], ["Ta", 0.7518, 0.6, 0.0902], ["O", 0.8798, 0.5556, 0.6585], ["O", 0.5214, 0.9304, 0.4462], ["O", 0.978, 0.0363, 0.587], ["O", 0.9902, 0.4415, 0.3592], ["O", 0.4933, 0.5018, 0.3945], ["Ta", 0.1195, 0.8761, 0.3622], ["O", 0.5418, 0.7749, 0.596], ["Ta", 0.9037, 0.363, 0.9758], ["O", 0.2974, 0.3164, 0.4127], ["O", 0.8432, 0.1919, 0.6627], ["O", 0.8771, 0.8252, 0.6782], ["O", 0.1796, 0.9471, 0.6621], ["O", 0.381, 0.8064, 0.1661], ["O", 0.8159, 0.2296, 0.0169], ["O", 0.0491, 0.3383, 0.9223], ["O", 0.3303, 0.1801, 0.1898], ["O", 0.9821, 0.3436, 0.1298], ["O", 0.457, 0.3916, 0.5885], ["Ta", 0.0148, 0.1934, 0.5632], ["Ta", 0.3379, 0.6857, 0.2769], ["Ta", 0.4199, 0.9443, 0.0865], ["O", 0.9792, 0.8915, 0.2659], ["O", 0.2439, 0.0671, 0.8471], ["O", 0.2875, 0.3102, 0.9941], ["O", 0.1827, 0.7583, 0.2827], ["O", 0.5961, 0.1978, 0.1073], ["O", 0.679, 0.0422, 0.8144], ["O", 0.0205, 0.8194, 0.4862], ["Ta", 0.2497, 0.1786, 0.3233], ["Ta", 0.6957, 0.1248, 0.6745], ["O", 0.3314, 0.3948, 0.7887], ["Ta", 0.5527, 0.4808, 0.2426], ["O", 0.6938, 0.5805, 0.2407], ["O", 0.5786, 0.4807, 0.7895], ["O", 0.4074, 0.736, 0.4077], ["O", 0.2737, 0.5216, 0.5883], ["O", 0.0233, 0.9116, 0.0379], ["O", 0.5026, 0.3344, 0.9306], ["O", 0.7827, 0.7168, 0.5229]]}, "run_times": ["r²SCAN and HSE06 on the channel's crystal in our DFT code (4 atoms): 11 s on 16 vCPUs (Intel Xeon).", "melt, quench and vibrations of the glass with PET-MAD, 6 runs (100 atoms): 1,506 to 2,053 s each on 4 vCPUs (AMD EPYC).", "r²SCAN relaxation of the glass in our DFT code, 6 runs (100 atoms): 267 to 587 s each on 16 vCPUs (AMD EPYC, Intel Xeon).", "levels of the glass in our DFT code, once with HSE06 and twice with dielectric-dependent PBE0, 6 runs (100 atoms): 223 to 721 s each on 16 vCPUs (AMD EPYC, Intel Xeon).", "melt and quench of the insulator on the channel with PET-MAD, 10 runs (277 atoms): 678 to 1,717 s each on 16 vCPUs (AMD EPYC, Intel Xeon).", "r²SCAN relaxation of the stack in our DFT code, 10 runs (367 atoms): 344 to 980 s each on 16 vCPUs (AMD EPYC, Intel Xeon)."]}